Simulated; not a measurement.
{"formula": "Rb6AuBr5", "space_group": "C2/m", "property": "Mössbauer parameters", "of": {"nucleus": "197Au"}, "method": {"name": "r²SCAN+rVV10", "program": "dft", "known_error": "Those of linear gold(I) were 11 to 38% too small, and those of square-planar gold(III) up to 1.9 mm/s off, most of all where the measured one is near zero."}, "notes": ["Spin–orbit coupling is left out, which can move the gradients at and beside Au. In our tests it moved some heavy elements' by next to nothing, and Bi's in Bi₂Se₃ by over half.", "The line was fitted to shifts from −1.47 to +2.45 mm/s, so one outside that range may be further off.", "The remaining notes are on the crystal's structure and ground state.", "In our tests on compounds of Rh, Ir, Pd, Pt or Au with oxygen or a halogen, the gap in r²SCAN+rVV10 was typically 30 to 50% narrower than HSE06's, which may itself be too wide.", "With spin–orbit coupling a gap in r²SCAN+rVV10 is usually too narrow, so it needn't be nearer the real one than the gap without."], "structure": {"cell": {"a": 8.389, "b": 14.529, "c": 8.388, "beta": 109.47}, "sites": [["Rb", "4i", 0.2512, 0, 0.7492], ["Rb", "8j", 0.249, 0.3326, 0.7493], ["Au", "2a", 0, 0, 0], ["Br", "2d", 0, 0.5, 0.5], ["Br", "4g", 0, 0.3333, 0], ["Br", "4h", 0, 0.1662, 0.5]], "relaxed_in": "r²SCAN+rVV10", "starting_structure": "a calculated one from the Alexandria database"}, "values": {"sites": {"Au": {"isomer_shift_mm_per_s": null, "quadrupole_splitting_mm_per_s": 0.0, "Vzz_1e21_V_per_m2": -0.042, "asymmetry": 0.31, "Vzz_axis": "along c"}}}, "ground_state": {"method": "r²SCAN+rVV10", "program": "dft", "energy_above_hull_meV_per_atom": 23, "magnetic_order": "none"}, "notes_on_the_results": {"notes": ["The parameters are for atoms at rest. Velocities are for the γ ray of 77.3 keV. The splitting has the sign of eQVzz, for the ground level's tabulated quadrupole moment Q of +547 mb (Stone, IAEA, INDC(NDS)-0833, 2021).", "At Au the isomer shift comes out as +8.69 mm/s.", "By Löwdin's projections in the DFT code, Au's d orbitals hold 9.96 electrons, and dxy + dx²−y² − (dxz + dyz)/2 − dz² is 0.00, with z along the axis of Vzz. These counts move charge from anions to cations, so they compare only between sites with like neighbours, and to about 0.03 electron. A positive imbalance makes Vzz more positive, but uneven p orbitals, which aren't counted, often outweigh it.", "The isomer shift is against a source in Pt, from the density at the nucleus by a straight line that is fitted to the measured shifts of 12 sites. It misses those by nearly a fifth of their range, so the shift isn't given as a value."]}, "run_times": {"this_property": ["r²SCAN+rVV10 single point with electric field gradients (12 atoms, 100 k-points): 29 s on 4 vCPUs (Intel Xeon).", "r²SCAN+rVV10 single point (12 atoms, 100 k-points): 18 s on 16 vCPUs (Intel Xeon).", "Together these used 6.7 vCPU-minutes."]}}